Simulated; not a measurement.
{"formula": "Cu3VTe4", "space_group": "P-43m", "property": "core-level shift in X-ray photoemission", "of": {"line": "V 2p", "reference": "vanadium, in space group 229"}, "method": {"name": "r²SCAN without spin–orbit coupling, with a core electron taken out of one atom in a supercell of 32 atoms, and the valence electrons relaxed (ΔSCF). Our own script subtracts the reference crystal's result", "program": "VASP 6.6.1, with our DFT code and pydefect 0.10.1 for a charged supercell's images", "known_error": "In our tests on 31 lines of mostly covalent crystals with a gap and no oxygen or halogen, it missed the measured shifts by 0.3 eV on average, usually too high, and by about 0.9 in diamond, AlN and ZnS, while in ionic oxides most shifts were about 1 eV too high."}, "notes": ["The hole leaves the supercell charged. The screening part includes a correction of +0.21 eV for its periodic images, with the electrons' permittivity of 10.7 that our DFT code gives in r²SCAN.", "Counted from the valence band's top, as the known error's measurements of such crystals are too, a shift tells as much of that top as of the atom's charge. Counted from the Fermi level, as most spectra are, the line would lie higher by up to that top's real distance from the conduction band. The top is r²SCAN's, whose error differs between kinds of state, so a small shift between two crystals with unlike tops may be the functional's.", "If the valence band's top is mainly of the p states of Te, spin–orbit coupling would raise it, and the shift with it, by tenths of an eV.", "A positive shift is a higher binding energy than the reference's. The initial-state part is from the level's depth in the ground state, and the screening part is positive where the hole is screened less well than in the reference. Satellites, vibrations and surfaces are left out.", "The level's depth is from the crystal's own cell, and the screening part from two runs of the supercell with the same settings, with the hole and without. There the hole's atom is a species of its own, and the others may have softer PAW files.", "The reference was calculated at its measured structure.", "The remaining notes are on the crystal's structure and ground state.", "r²SCAN+rVV10 puts Cu's and Ag's filled d levels too high, so such a compound's gap is typically 0.6 to 1.1 eV too narrow, and can close."], "values": {"binding_energy_from_the_valence_band_top_eV": 513.38, "binding_energy_shift_eV": 1.28, "initial_state_part_eV": 1.03, "screening_part_eV": 0.26, "counted_from": "the valence band's top", "reference_counted_from": "the Fermi level"}, "structure": {"cell": {"a": 5.846}, "sites": [["Cu", "3c", 0, 0.5, 0.5], ["V", "1b", 0.5, 0.5, 0.5], ["Te", "4e", 0.2467, 0.2467, 0.2467]], "relaxed_in": "r²SCAN+rVV10", "starting_structure": "a calculated one from the Materials Project"}, "ground_state": {"method": "r²SCAN+rVV10", "program": "our DFT code", "energy_above_hull_meV_per_atom": 0, "magnetic_order": "none"}, "run_times": {"this_property": ["Our DFT code, r²SCAN DFPT permittivity and Born charges with their ground state (8 atoms, 256 k-points, further k-points of its own for the field's response): 20 s on 16 vCPUs (AMD EPYC).", "pydefect, image-charge correction: 2 s on 4 vCPUs (AMD EPYC).", "Its runs, timed or not, include those on its reference."]}}